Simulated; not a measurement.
{"formula": "Cu2Te2O5Cl2", "space_group": "P-4", "property": "band gap", "method": {"name": "HSE06, without phonons or spin–orbit coupling, but for the values that name the coupling", "program": "dft", "known_error": "In our tests on nine magnetic oxides of copper, HSE06's gap was always wider than the measured one, by 1.4 eV on average."}, "notes": ["Whether the gap is direct is judged in the zone of the magnetic cell, which is twice as large as the crystal's primitive cell and folds its bands.", "Excitations within a partly filled d shell can absorb light far below this gap.", "That is with the moments along c, and is only an estimate, since a magnet's band edges may be other states in the two methods.", "The remaining notes are on the crystal's structure and ground state.", "r²SCAN can choose the wrong magnetic order, or give one to a crystal that really has none."], "structure": {"cell": {"a": 7.695, "c": 6.322}, "sites": [["Cu", "4h", 0.0419, 0.2286, 0.1543], ["Te", "4h", 0.1454, 0.3256, 0.6391], ["Cl", "4h", 0.2698, 0.4044, 0.1845], ["O", "2g", 0, 0.5, 0.7733], ["O", "4h", 0.0302, 0.7331, 0.4442], ["O", "4h", 0.0799, 0.1678, 0.8579]], "relaxed_in": "r²SCAN", "starting_structure": "a measured one from the Crystallography Open Database"}, "values": {"band_gap_eV": 3.41, "gap_type": "indirect", "least_direct_gap_eV": 3.48, "band_gap_with_spin_orbit_eV": 3.4, "sizes_of_the_largest_moments_within_atomic_spheres_μB": {"Cu": 0.72}}, "measured": ["Measured: ordered moment 0.88 μB (single crystal, for Cu, 2 K, single-crystal neutron diffraction with polarimetry).", "Measured: ordered moment 0.67 μB (single crystal, for Cu, 1.5 K, single-crystal neutron diffraction)."], "ground_state": {"method": "r²SCAN", "program": "dft", "energy_above_hull_meV_per_atom": 0, "band_gap_eV": 1.52, "band_gap_with_spin_orbit_eV": 1.51, "magnetic_order": "antiferromagnetic"}, "notes_on_the_results": {"notes": ["The gap with spin–orbit coupling is HSE06's, less the 0.01 eV that the coupling takes from the gap in r²SCAN on this structure."]}, "run_times": {"this_property": ["HSE06 single point with band energies (44 atoms, 2×2×2 k-mesh, bands at 2 k-points, spin-polarised): 1.8 min on 32 vCPUs (AMD EPYC)."]}}